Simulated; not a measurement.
{"formula": "AlAsTe", "space_group": "Pca2_1", "property": "lattice thermal conductivity", "of": {"temperature_K": 300}, "method": {"name": "the phonons' Boltzmann equation with three-phonon, four-phonon and isotope scattering, and wave-like tunnelling between branches, on forces from r²SCAN", "program": "The DFT code, phono3py 4.13 and FourPhonon 1.3, with our own scripts for the force constants", "known_error": "In our test of r²SCAN near 300 K on 44 crystals that are bonded in three dimensions, it lay typically 13% above single crystals' measured values and 50% above polycrystals', and one in ten was off by a factor of 2."}, "notes": ["The crystal is taken as perfectly ordered, and any mixing of its elements on one kind of site, as in a solid solution, would usually lower the conductivity, and greatly if their masses differ widely.", "The conductivity is a mean over directions, for the perfect lattice as it is at 0 K, whether or not that survives to this temperature.", "The force constants were fitted to the forces in 118 randomly displaced supercells, with Born charges found by perturbation theory with r²SCAN.", "The strongest bonds set the cubic forces' share, which says little of a loosely held atom.", "The carriers' medians are weighted by the heat that each mode carries, and that of the free path needn't be the product of the other two. These medians follow whichever modes still carry the heat, so more scattering can raise them.", "Branches are counted from the lowest at each wavevector.", "The phonons' mesh has 729 wavevectors, and a listed mode's share of the heat is that of all its equivalent wavevectors together. The modes nearest Γ also stand for the longer waves that the mesh misses, so their shares, and those of the lowest frequencies, depend on the mesh.", "Tunnelling between branches is in the conductivity, and is left out of the shares of the heat and of the medians.", "Wavevectors q are in the reciprocal axes of the conventional cell.", "The values leave out spin–orbit coupling."], "caution": "The crystal's structure or ground state is in some doubt; see the notes after the results.", "structure": {"cell": {"a": 6.513, "b": 6.558, "c": 6.497}, "sites": [["Al", "4a", 0.0191, 0.2137, 0], ["As", "4a", 0.1166, 0.1305, 0.3746], ["Te", "4a", 0.1126, 0.64, 0.1042]], "relaxed_in": "r²SCAN", "starting_structure": "a calculated one from the Alexandria database"}, "values": {"conductivity_W_per_m_K": 5.4, "conductivity_by_axis_W_per_m_K": {"a": 5.7, "b": 4.5, "c": 5.9}, "isotopically_pure_conductivity_W_per_m_K": 5.5, "conductivity_in_100_nm_grains_W_per_m_K": 3.6, "conductivity_by_axis_within_one_100_nm_grain_W_per_m_K": {"a": 3.8, "b": 3.0, "c": 4.1}, "frequency_below_which_heat_is_carried_in_100_nm_grains_cm-1": {"50%": 70, "90%": 108}, "percent_of_heat_by_the_lowest_three_branches_in_100_nm_grains": 66, "lattice_thermal_diffusivity_mm2_per_s": 3.2, "isochoric_heat_capacity_MJ_per_m3_K": 1.67, "heat_carriers": {"median_free_path_nm": 39, "median_speed_km_per_s": 2.3, "median_lifetime_ps": 18, "percent_of_heat_capacity_that_carries_half_the_heat": 2.0}, "frequency_below_which_heat_is_carried_cm-1": {"50%": 64, "90%": 100}, "percent_of_heat_by_frequency_cm-1": {"0 to 20": 8, "20 to 40": 17, "40 to 60": 19, "60 to 80": 30, "80 to 100": 15, "100 to 120": 5, "over 120": 4}, "percent_of_heat_by_branch": {"1": 17, "2": 32, "3": 25, "4": 7, "5": 3, "6": 2, "7 to 36": 14}, "modes_that_carry_the_most_heat": [{"branch": 3, "at": "q = (1/9, 1/9, 1/9)", "equivalent_wavevectors": 8, "frequency_cm-1": 48, "speed_km_per_s": 4.6, "lifetime_ps": 24, "percent_of_heat": 2.3}, {"branch": 2, "at": "q = (0, 1/9, 0)", "equivalent_wavevectors": 2, "frequency_cm-1": 17, "speed_km_per_s": 3.0, "lifetime_ps": 120, "percent_of_heat": 1.6}, {"branch": 3, "at": "q = (2/9, 1/9, 1/9)", "equivalent_wavevectors": 8, "frequency_cm-1": 65, "speed_km_per_s": 4.1, "lifetime_ps": 23, "percent_of_heat": 1.5}, {"branch": 3, "at": "q = (1/9, 1/9, 2/9)", "equivalent_wavevectors": 8, "frequency_cm-1": 65, "speed_km_per_s": 4.1, "lifetime_ps": 23, "percent_of_heat": 1.4}, {"branch": 1, "at": "q = (1/9, 0, 0)", "equivalent_wavevectors": 2, "frequency_cm-1": 18, "speed_km_per_s": 3.0, "lifetime_ps": 98, "percent_of_heat": 1.3}, {"branch": 3, "at": "q = (1/9, 0, 1/9)", "equivalent_wavevectors": 4, "frequency_cm-1": 39, "speed_km_per_s": 4.6, "lifetime_ps": 25, "percent_of_heat": 1.3}, {"branch": 2, "at": "q = (1/9, 0, 0)", "equivalent_wavevectors": 2, "frequency_cm-1": 18, "speed_km_per_s": 3.1, "lifetime_ps": 85, "percent_of_heat": 1.2}, {"branch": 2, "at": "q = (0, 1/9, 1/9)", "equivalent_wavevectors": 4, "frequency_cm-1": 25, "speed_km_per_s": 3.0, "lifetime_ps": 52, "percent_of_heat": 1.2}], "heat_capacity_weighted_anharmonic_linewidth_percent_of_frequency": 1.3, "cubic_forces_at_classical_thermal_displacements_percent_of_harmonic": 16, "four_phonon_percent_of_heat_carrying_phonons_scattering": 9, "tunnelling_percent_of_conductivity": 2}, "ground_state": {"method": "r²SCAN", "program": "dft", "energy_above_hull_meV_per_atom": 97, "magnetic_order": "none"}, "notes_on_the_results": {"notes": ["The conductivity would be 10% higher without four-phonon scattering, and 2% lower in the relaxation-time approximation.", "Our own correction for the longest sound waves, which phono3py's mesh samples poorly, gives 8% of the conductivity.", "The grains' walls are taken to scatter every phonon. The conductivity in grains includes 0.13 W/(m K) of tunnelling, which was calculated again with the walls' scattering added to the modes' widths. The values by axis within one grain include tunnelling.", "By the fitted force constants, the lowest optical mode at Γ is 89 cm⁻¹, moving the atoms mostly along c, with 68% of its kinetic energy on Te and 23% on As; and the lowest mode of the waves that double the cell, at q = (0, 1/2, 0), is 63 cm⁻¹, moving the atoms mostly along c, with 47% of its kinetic energy on Te, 39% on As and 14% on Al. A mode can be low because its atoms are heavy, so these shares needn't show which atom is held most loosely.", "A separate calculation of its harmonic spectrum, by frozen waves, found no imaginary mode at its own wavevectors.", "The remaining notes are on the crystal's structure and ground state.", "Without spin–orbit coupling, a narrow gap in r²SCAN of a compound of Sb, Te, Hg or Tl can be too wide as well as too narrow."]}, "run_times": {"this_property": ["Drawing of randomly displaced supercells: 2 s on 4 vCPUs (AMD EPYC).", "r²SCAN single point, 90 runs: from 9 s (36 atoms, 12 k-points) to 40 s (60 atoms, 12 k-points) on 16 vCPUs, summing to 27 min.", "r²SCAN single point, 32 runs: from 18 s to 78 s (both of those: 48 atoms, 4 k-points) on 4 vCPUs (Intel Xeon), summing to 21 min.", "r²SCAN DFPT permittivity and Born charges with their ground state (12 atoms, 96 k-points, 7×7×7 k-mesh for the density and further k-points of its own for the field's response): 85 s on 16 vCPUs (Intel Xeon).", "phono3py and FourPhonon, phonon Boltzmann transport with three-phonon scattering and randomly sampled four-phonon processes, after a fit of force constants to given forces (12 atoms, 729 three-phonon q-points): 4.7 min on 16 vCPUs (AMD EPYC).", "Together these used 10 vCPU-hours."]}}